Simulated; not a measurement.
{"formula": "GeSi3O8", "space_group": "P3_221", "property": "lattice thermal conductivity", "of": {"temperature_K": 600}, "method": {"name": "the phonons' Boltzmann equation with three-phonon, four-phonon and isotope scattering, and wave-like tunnelling between branches, on forces from r²SCAN", "program": "The DFT code, phono3py 4.13 and FourPhonon 1.3, with our own scripts for the force constants", "known_error": "In our test of r²SCAN near 300 K on 7 crystals with such strongly damped phonons, it was typically a factor of 1.4 from the measured value, and mostly too low."}, "notes": ["The conductivity is the ordered model's. Scattering by disorder is left out, so the disordered alloy's may be several times lower, above all where it mixes unlike masses.", "The conductivity is a mean over directions, for the perfect lattice as it is at 0 K, whether or not that survives to this temperature.", "The force constants were fitted to the forces in 48 randomly displaced supercells, with Born charges found by perturbation theory with r²SCAN.", "The strongest bonds set the cubic forces' share, which says little of a loosely held atom.", "The carriers' medians are weighted by the heat that each mode carries, and that of the free path needn't be the product of the other two. These medians follow whichever modes still carry the heat, so more scattering can raise them.", "Branches are counted from the lowest at each wavevector.", "The phonons' mesh has 175 wavevectors, and a listed mode's share of the heat is that of all its equivalent wavevectors together. The modes nearest Γ also stand for the longer waves that the mesh misses, so their shares, and those of the lowest frequencies, depend on the mesh. The four-phonon rates are sampled at random, so the lifetime and share of a mode that is scattered mostly that way can be far off.", "Tunnelling between branches is in the conductivity, and is left out of the shares of the heat and of the medians. Tunnelling isn't calculated again for any figure in grains, with one isotope or without four-phonon scattering.", "The grains' walls are taken to scatter every phonon.", "Wavevectors q are in the reciprocal axes of the conventional cell.", "The remaining notes are on the crystal's structure and ground state.", "The gap in r²SCAN is typically 20 to 30% too narrow, by our tests."], "caution": "Some of these results are doubtful; see the notes after them.", "structure": {"cell": {"a": 9.877, "c": 5.465}, "sites": [["Ge", "3a", 0.2359, 0, "2/3"], ["Si", "3a", 0.7296, 0, "2/3"], ["Si", "6c", 0.232, 0.5026, 0.6811], ["O", "6c", 0.0582, 0.8527, 0.5585], ["O", "6c", 0.0658, 0.3701, 0.5717], ["O", "6c", 0.1408, 0.7072, 0.2306], ["O", "6c", 0.2095, 0.6407, 0.7957]], "relaxed_in": "r²SCAN", "starting_structure": "an ordered model of a disordered alloy, made by putting other elements into a structure from the Materials Project or the Crystallography Open Database and relaxing it with the learned potential PET-OMat"}, "values": {"conductivity_W_per_m_K": 2.7, "conductivity_by_axis_W_per_m_K": {"a": 2.0, "b": 2.0, "c": 3.9}, "isotopically_pure_conductivity_W_per_m_K": 2.7, "conductivity_in_100_nm_grains_W_per_m_K": 2.3, "lattice_thermal_diffusivity_mm2_per_s": 0.97, "isochoric_heat_capacity_MJ_per_m3_K": 2.73, "heat_carriers": {"median_free_path_nm": 21, "median_speed_km_per_s": 3.7, "median_lifetime_ps": 5.7, "percent_of_heat_capacity_that_carries_half_the_heat": 0.41}, "frequency_below_which_heat_is_carried_cm-1": {"50%": 56, "90%": 190}, "percent_of_heat_by_frequency_cm-1": {"0 to 50": 44, "50 to 100": 33, "100 to 150": 8, "150 to 200": 6, "200 to 250": 2, "250 to 300": 2, "300 to 350": 1, "over 350": 5}, "percent_of_heat_by_branch": {"1": 16, "2": 29, "3": 22, "4": 2, "5": 2, "6": 2, "7 to 108": 28}, "modes_that_carry_the_most_heat": [{"branch": 3, "at": "q = (1/5, 0, 0)", "equivalent_wavevectors": 6, "frequency_cm-1": 39, "speed_km_per_s": 5.2, "lifetime_ps": 12, "percent_of_heat": 10.2}, {"branch": 2, "at": "q = (1/5, 0, 0)", "equivalent_wavevectors": 6, "frequency_cm-1": 30, "speed_km_per_s": 4.5, "lifetime_ps": 9.9, "percent_of_heat": 6.1}, {"branch": 2, "at": "q = (0, 1/5, 1/7)", "equivalent_wavevectors": 6, "frequency_cm-1": 48, "speed_km_per_s": 4.0, "lifetime_ps": 12, "percent_of_heat": 5.5}, {"branch": 2, "at": "q = (1/5, 0, 1/7)", "equivalent_wavevectors": 6, "frequency_cm-1": 44, "speed_km_per_s": 4.2, "lifetime_ps": 9.1, "percent_of_heat": 4.7}, {"branch": 3, "at": "q = (0, 0, 1/7)", "equivalent_wavevectors": 2, "frequency_cm-1": 50, "speed_km_per_s": 5.4, "lifetime_ps": 12, "percent_of_heat": 4.5}, {"branch": 2, "at": "q = (1/5, 1/5, 1/7)", "equivalent_wavevectors": 12, "frequency_cm-1": 57, "speed_km_per_s": 3.8, "lifetime_ps": 5.7, "percent_of_heat": 3.8}, {"branch": 1, "at": "q = (1/5, 0, 0)", "equivalent_wavevectors": 6, "frequency_cm-1": 24, "speed_km_per_s": 3.0, "lifetime_ps": 14, "percent_of_heat": 3.8}, {"branch": 2, "at": "q = (0, 0, 1/7)", "equivalent_wavevectors": 2, "frequency_cm-1": 41, "speed_km_per_s": 4.9, "lifetime_ps": 12, "percent_of_heat": 3.7}], "heat_capacity_weighted_anharmonic_linewidth_percent_of_frequency": 4.1, "that_linewidth_without_four_phonon_scattering_percent": 2.5, "cubic_forces_at_classical_thermal_displacements_percent_of_harmonic": 18, "four_phonon_percent_of_heat_carrying_phonons_scattering": 35, "tunnelling_percent_of_conductivity": 36}, "ground_state": {"method": "r²SCAN", "program": "dft", "energy_above_hull_meV_per_atom": 22, "magnetic_order": "none"}, "notes_on_the_results": {"notes": ["The conductivity would be 43% higher without four-phonon scattering, and unchanged in the relaxation-time approximation.", "Our own correction for the longest sound waves, which phono3py's mesh samples poorly, gives 13% of the conductivity.", "At 600 K its phonons are strongly damped. Heat then also shifts their frequencies, which is left out, and can change the value by a third or more.", "A separate calculation of its harmonic spectrum, by frozen waves, found no imaginary mode at its own wavevectors."]}, "run_times": {"this_property": ["Drawing of randomly displaced supercells: 4 s on 4 vCPUs (Intel Xeon).", "r²SCAN single point, 52 runs: from 9 s (108 atoms, 3 k-points) to 33 s (180 atoms, 4 k-points) on 16 vCPUs, summing to 17 min.", "r²SCAN DFPT permittivity and Born charges with their ground state (36 atoms, 36 k-points, 36-point k-mesh for the density and further k-points of its own for the field's response): 36 s on 16 vCPUs (AMD EPYC).", "phono3py and FourPhonon, phonon Boltzmann transport with three-phonon scattering and randomly sampled four-phonon processes, after a fit of force constants to given forces (36 atoms, 175 three-phonon q-points): 8.3 min on 16 vCPUs (Intel Xeon).", "Together these used 6.9 vCPU-hours."]}}